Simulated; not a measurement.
{"formula": "Cs3KCr2Br9", "space_group": "P-3m1", "property": "magnetic ground state among collinear orders", "method": {"name": "r²SCAN+U+rVV10 (U = 1 eV on Cr)", "program": "dft", "known_error": "On oxides and halides with a U in our tests, it told rightly whether a magnet has a net moment or is an antiferromagnet in 158 of 184, missed measured ordered moments by 0.3 μB on average, and gave an order to 10 of 11 that really have none. Its competing phases and elements may have used any of our builds. Put on one zero, their energies agreed within 0.13 meV per atom in nine of ten, but about one magnetic run in fifty ended in another state."}, "notes": ["The moments are spins alone, and a site's is that within a sphere whose radius is about 0.4 of its atom's shortest bond.", "A label such as Br1 counts that element's sites, in the structure's order.", "In our tests on five chlorides and bromides, the gap in r²SCAN with a U was up to 1.5 eV too narrow."], "caution": "Some of these results are doubtful; see the notes after them.", "structure": {"cell": {"a": 7.672, "c": 9.673}, "sites": [["Cs", "1a", 0, 0, 0], ["Cs", "2d", "1/3", "2/3", 0.3332], ["K", "1b", 0, 0, 0.5], ["Cr", "2d", "1/3", "2/3", 0.845], ["Br", "3e", 0.5, 0, 0], ["Br", "6i", 0.1779, 0.8221, 0.6961]], "relaxed_in": "r²SCAN+U+rVV10 (U = 1 eV on Cr)", "starting_structure": "a calculated one from the Alexandria database"}, "values": {"magnetic_order": "ferromagnetic", "kind_of_order_is_decided_in_this_method": false, "net_moment_μB_per_formula_unit": 7.0, "magnetisation_T": 0.17, "site_moments_μB": {"Cr": 3.26, "Br1": [-0.02, -0.05], "Br2": -0.03}, "list_of_orders": [{"order": "spins opposed in all of the Cr–Cr pairs at 5.30 Å, none at 5.37 Å and all at 7.99 Å", "energy_meV_per_magnetic_atom": -3.4}, {"order": "parallel spins", "energy_meV_per_magnetic_atom": 0}, {"order": "spins opposed in all of the Cr–Cr pairs at 5.30 Å, none at 5.37 Å and none at 7.99 Å", "energy_meV_per_magnetic_atom": 0.9}, {"order": "spins opposed in none of the Cr–Cr pairs at 5.30 Å, none at 5.37 Å and all at 7.99 Å", "energy_meV_per_magnetic_atom": 1.2}, {"order": "spins opposed in all of the Cr–Cr pairs at 5.30 Å, all at 5.37 Å and all at 7.99 Å", "energy_meV_per_magnetic_atom": 152}]}, "ground_state": {"method": "r²SCAN+U+rVV10", "program": "dft", "energy_above_hull_meV_per_atom": 45}, "notes_on_the_results": {"notes": ["By their coarse meshes of k-points, the list's energies can be several meV off.", "The magnetic order is undecided, since an order that lay near or below parallel spins in rougher runs has no final run on this structure. The values are for the lowest that has one. The pairs that Br bridges at over 140° are Cr–Br–Cr at 5.35 Å (180°).", "This is the lowest state found from 11 collinear starts. The list's distances and energies, per Cr, are from rougher runs with fewer k-points, on the structure to which parallel spins first relaxed. With the two compared states relaxed and with the full k-points, the best other state (spins opposed in none of the pairs at 5.30 Å, half at 5.37 Å and half at 7.99 Å) lies 1.6 meV per Cr higher. The list leaves out further states, from +8.0 up.", "Parallel spins gain 7.4 meV per Cr by a distortion that changes the crystal's symmetry, to which an opposed order led.", "A distortion to a lower symmetry strains the crystal by up to 1.1% and shifts atoms by up to 0.04 Å, which is averaged out in the structure that is given. Before that averaging, Cr has 6 Br at 2.49 to 2.70 Å.", "Another order, which lay 3.4 meV per Cr below parallel spins in the rougher runs, has no final run on this state's structure. So their lead may be smaller.", "The electrons with a U may settle in several states, and this is the lowest that a search found in this cell. A run that starts from free atoms' orbitals, with high parallel spins, ends instead in a metal. That lies 3 meV per atom above the lowest state that a search of the orbitals finds, with both on a starting guess that a learned potential had relaxed and DFT hadn't."]}}